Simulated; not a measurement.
{"formula": "Sc2AuZn", "space_group": "Fm-3m", "property": "Bader charges", "method": {"name": "r²SCAN, with Bader's analysis of the density", "program": "our DFT code", "known_error": "In our tests on over 100 crystals, our DFT code's and VASP's mean charges of an element differed by 0.01 e in the median, and by about 0.3 e at most, in perchlorates, where our DFT code's match a calculation with all the electrons."}, "notes": ["A Bader charge is not an oxidation state: in a salt it's usually smaller, and in an alloy it also counts how the atoms share the space.", "Our own script averages the atoms' charges, and gives any maximum of the density on a bond between two like atoms of a non-metal or metalloid to those atoms.", "Electrons between the atoms, as in an electride, count as an atom's unless the density has a maximum there.", "The values leave out spin–orbit coupling."], "values": {"mean_charges_e": {"Sc": 1.58, "Au": -2.16, "Zn": -0.99}, "mean_basin_volumes_Å3": {"Sc": 11.5, "Au": 30.8, "Zn": 22.0}}, "structure": {"cell": {"a": 6.718}, "sites": [["Sc", "8c", 0.25, 0.25, 0.25], ["Au", "4a", 0, 0, 0], ["Zn", "4b", 0.5, 0.5, 0.5]], "relaxed_in": "r²SCAN", "starting_structure": "a calculated one from the Materials Project"}, "ground_state": {"method": "r²SCAN", "program": "our DFT code", "energy_above_hull_meV_per_atom": 16, "magnetic_order": "none"}, "notes_on_the_results": {"notes": ["The remaining notes are on the crystal's structure and ground state.", "The crystal lies 16 meV per atom above another structure of this formula, one from OQMD in space group P4/mmm."]}, "run_times": {"this_property": ["Our DFT code, r²SCAN single point with Bader charges (4 atoms, 14×14×14 k-mesh): 14 s on 4 vCPUs (Intel Xeon)."]}}